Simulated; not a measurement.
{"reaction": "Ru(EtCp)Et(CO)2 → Ru(EtCp)(CO)2 + Et", "what": "Loss of Et from dicarbonyl(ethyl)(ethylcyclopentadienyl)ruthenium as a radical, in the gas", "ligands": {"EtCp": "ethylcyclopentadienyl", "Et": "ethyl", "CO": "carbonyl"}, "about": "Each species is calculated as one uncharged molecule in vacuum, in its lowest form found, whatever its form in a real solid, liquid or vapour. Molecules are chosen to fill series, and some have never been made.", "method": {"program": "Our DFT code, in Gaussian basis sets, with all electrons and scalar relativity (X2C).", "structures": "Shapes, conformers and spins were searched with the learned potential OrbMol-v2. The lowest few of each spin were then relaxed in PBE0-D3(BJ), which also gave the harmonic vibrations. That used x2c-TZVPPall on C and H, and the energies' basis on other atoms.", "energies": "Single points on those structures, each with a search for lower electronic states, in x2c-TZVPPall (quadruple zeta from K on) with added diffuse functions, and with no counterpoise correction. Open shells are unrestricted, and so is a singlet where that lowers it. Each species has the spin that is lowest in ωB97M-V, which is the main method. ωB97M(2) is a double hybrid. Its second-order term can fail badly for a partly filled d shell, above all in the first row.", "CCSD(T)": "On restricted Hartree–Fock orbitals, in x2c-TZVPPall, plus MP2's change on going to x2c-QZVPPall with added diffuse functions. Hf to Hg instead have cc-pwCVTZ-PP and cc-pwCVQZ-PP, with core potentials. The valence is correlated, with any shells just under it, and the rest is frozen. It isn't extrapolated to a complete basis.", "ωB97M-V in PySCF": "A repeat in a second code, PySCF, on the same structures, in def2-TZVPPD, which has core potentials beyond Kr and otherwise no relativity.", "thermal_terms": "An ideal gas at 1 bar, of rigid rotors with PBE0-D3(BJ)'s unscaled harmonic vibrations. The entropy of modes under about 100 cm⁻¹ is damped by Grimme's formula. Only one conformer counts, so entropies and free energies of floppy molecules are rough. All the methods share these terms, and the spin–orbit shift.", "charges_and_bond_orders": "Intrinsic charges and spin populations come from our DFT code's own form of intrinsic atomic orbitals, and bond orders are Wiberg–Mayer indices in similar orbitals.", "spin_orbit_coupling": "Its shift is that of self-consistent two-component PBE0, in a triple-zeta basis with spin–orbit core potentials on heavy atoms. A light degenerate radical has its first-order lowering instead, and a free F, Cl or Br atom has its hydride's shift plus that lowering (an atom's from our DFT code's built-in PBE atom)."}, "check_against_measurements": "This reaction counts as unchecked, as the check had too few cases like it. On 30 measured transition metals' bond enthalpies (nearly all to F, Cl or methyl, and none of them to Zr or Hf), ωB97M-V is off by a mean of 18 kJ/mol (4.8%), and passes the marks that were set beforehand.", "check_of_the_search": "Of 139 random reactions that were searched again, with 2.5 times the effort and other random starts, 0 of 263 species and 2 of 32 saddles came out over 4 kJ/mol lower. The largest fall in a barrier was 41 kJ/mol (13%). The reaction enthalpies moved by a mean of 0.1 kJ/mol (0.04%). That leaves out 1 whose repeat hadn't ended.", "products_less_reactants": {"enthalpy_at_298_K_kJ_per_mol": {"ωB97M-V": 217.7, "PBE0-D3(BJ)": 209.4, "r²SCAN-D4": 200.9, "ωB97M(2)": 235.7, "CCSD(T)": 231.4, "ωB97M-V in PySCF": 220.5}, "agreement": "The 6 values agree on its sign. They span 35 kJ/mol, or 16% of ωB97M-V's.", "its_parts_kJ_per_mol": {"ωB97M-V electronic energy": 232.5, "spin–orbit shift": -0.2, "PBE0-D3(BJ) zero-point energy": -18.6, "heating to 298 K": 4.1}, "PBE0-D3(BJ)_entropy_at_298_K_J_per_mol_K": 204, "ωB97M-V_Gibbs_energy_at_1_bar_kJ_per_mol": {"298 K": 157, "500 K": 115, "700 K": 73}, "D3(BJ)_dispersion's_part_of_PBE0's_value_kJ_per_mol": 20.0}, "the_broken_bond_in_PBE0-D3(BJ)": {"ligand": "Et", "distances_Å": {"Ru–C": 2.148}, "bond_order": 0.69, "relaxed_force_constant_N_per_m": 185, "ligand's_intrinsic_charge_e": -0.21, "ligand's_Bader_charge_e": -0.2, "electronic_energy_to_part_the_unrelaxed_fragments_kJ_per_mol": 265, "their_relaxation_afterwards_kJ_per_mol": {"the rest": -5, "the ligand": -35}}, "ceilings_on_the_rate": {"method": "A rough ceiling, as no path was searched: the equilibrium constant, times the rate at which the two products would rejoin if every collision of hard spheres 5 Å across did so, and at most kT/h. A barrier to rejoining, a change of spin or the need to line up makes the real rate lower, perhaps by powers of ten. It's the forward rate alone, in the high-pressure limit, so a small molecule at a reactor's pressure can be far slower, and a surface far faster. The rates aren't checked against measurements, and an error of 10 kJ/mol changes one 8-fold at 300 °C. The methods share their entropies, whose error can be tenfold too, and isn't in the spread.", "200 °C": {"log10_of_the_rate_per_s": {"ωB97M-V": -3.4, "PBE0-D3(BJ)": -2.5, "r²SCAN-D4": -1.6, "ωB97M(2)": -5.4, "CCSD(T)": -4.9}, "spread_across_methods_in_powers_of_ten": 3.8, "in_ωB97M-V": {"set_by": "the products' parting", "ΔH_kJ_per_mol": 217, "log10_of_the_prefactor_of_exp(−ΔH/RT)_per_s": 20.6}}, "300 °C": {"log10_of_the_rate_per_s": {"ωB97M-V": 0.7, "PBE0-D3(BJ)": 1.5, "r²SCAN-D4": 2.3, "ωB97M(2)": -0.9, "CCSD(T)": -0.5}, "spread_across_methods_in_powers_of_ten": 3.2, "in_ωB97M-V": {"set_by": "the products' parting", "ΔH_kJ_per_mol": 217, "log10_of_the_prefactor_of_exp(−ΔH/RT)_per_s": 20.5}}, "400 °C": {"log10_of_the_rate_per_s": {"ωB97M-V": 3.7, "PBE0-D3(BJ)": 4.3, "r²SCAN-D4": 5.0, "ωB97M(2)": 2.3, "CCSD(T)": 2.6}, "spread_across_methods_in_powers_of_ten": 2.7, "in_ωB97M-V": {"set_by": "the products' parting", "ΔH_kJ_per_mol": 216, "log10_of_the_prefactor_of_exp(−ΔH/RT)_per_s": 20.4}}}, "species": [{"species": "Ru(EtCp)Et(CO)2", "name": "dicarbonyl(ethyl)(ethylcyclopentadienyl)ruthenium", "formula": "C11H14O2Ru", "spin": "singlet", "spins_tried": ["singlet", "triplet", "quintet"], "starts_relaxed": {"by the learned potential": 50, "by DFT, until clearly higher": 9}, "in_PBE0-D3(BJ)": {"bonds_to_the_centre": [{"ligand": "EtCp", "count": 1, "binds": "by 5 of its 5 possible donor atoms", "distances_Å": {"Ru–C": [2.251, 2.261, 2.264, 2.275, 2.285]}, "sum_of_those_bonds'_orders": 1.09, "ligand's_intrinsic_charge_e": -0.28}, {"ligand": "Et", "count": 1, "distances_Å": {"Ru–C": 2.148}, "bond_order": 0.69, "relaxed_force_constant_N_per_m": 185, "ligand's_intrinsic_charge_e": -0.21}, {"ligand": "CO", "count": 2, "distances_Å": {"Ru–C": 1.852}, "bond_order": 1.09, "relaxed_force_constant_N_per_m": 350, "ligand's_intrinsic_charge_e": -0.07}], "angles_degrees": {"C–Ru–C": [86, 87, 90], "C–Ru–EtCp": [120, 129, 131]}, "centre's_charge_e": {"intrinsic": 0.64, "Bader": 0.77}, "dipole_moment_D": 3.51, "highest_filled_level_eV": -6.47, "orbital_gap_eV": 5.83, "zero_point_energy_kJ_per_mol": 589.0, "entropy_at_298_K_J_per_mol_K": 516, "strongest_harmonic_infrared_bands_[cm⁻¹,km/mol]": [[550, 49], [600, 51], [2058, 934], [2112, 791], [3018, 53]], "atoms_Å": "Ru 0.000 0.000 0.000; C 1.555 0.717 1.482; C 0.711 -0.193 2.163; C 1.106 -1.455 2.861; C 2.235 -2.221 2.194; C -0.605 0.378 2.160; C -0.556 1.614 1.483; C 0.786 1.830 1.050; H 2.607 0.575 1.293; H 0.225 -2.095 2.948; H 1.394 -1.198 3.887; H 1.956 -2.520 1.183; H 3.144 -1.620 2.126; H 2.478 -3.120 2.761; H -1.479 -0.068 2.609; H -1.389 2.278 1.314; H 1.155 2.694 0.521; C 2.294 0.793 -1.910; C 1.594 -0.439 -1.370; H 1.614 1.432 -2.477; H 2.726 1.406 -1.116; H 3.114 0.515 -2.583; H 2.299 -1.066 -0.818; H 1.227 -1.044 -2.201; C -0.945 0.583 -1.482; O -1.527 0.952 -2.396; C -0.587 -1.730 -0.300; O -0.943 -2.807 -0.458"}}, {"species": "Ru(EtCp)(CO)2", "name": "dicarbonyl(ethylcyclopentadienyl)ruthenium", "formula": "C9H9O2Ru", "spin": "doublet", "⟨S²⟩_in_ωB97M-V": 0.754, "spins_tried": ["doublet", "quartet"], "starts_relaxed": {"by the learned potential": 38, "by DFT, until clearly higher": 4}, "in_PBE0-D3(BJ)": {"bonds_to_the_centre": [{"ligand": "EtCp", "count": 1, "binds": "by 5 of its 5 possible donor atoms", "distances_Å": {"Ru–C": [2.244, 2.247, 2.248, 2.259, 2.279]}, "sum_of_those_bonds'_orders": 1.27, "ligand's_intrinsic_charge_e": -0.29}, {"ligand": "CO", "count": 2, "distances_Å": {"Ru–C": 1.869}, "bond_order": 1.11, "relaxed_force_constant_N_per_m": 323, "ligand's_intrinsic_charge_e": -0.11}], "angles_degrees": {"C–Ru–C": [91], "C–Ru–EtCp": [130]}, "centre's_charge_e": {"intrinsic": 0.52, "Bader": 0.66}, "centre's_intrinsic_spin_population": 0.69, "dipole_moment_D": 3.48, "highest_filled_level_eV": -5.57, "orbital_gap_eV": 2.94, "zero_point_energy_kJ_per_mol": 414.5, "entropy_at_298_K_J_per_mol_K": 465, "strongest_harmonic_infrared_bands_[cm⁻¹,km/mol]": [[533, 49], [563, 36], [2048, 1064], [2106, 906], [3133, 44]], "atoms_Å": "Ru 0.000 0.000 0.000; C 0.768 -1.497 -1.485; C -0.499 -1.052 -1.935; C -1.713 -1.883 -2.195; C -1.839 -3.111 -1.311; C -0.384 0.356 -2.185; C 0.952 0.754 -1.929; C 1.662 -0.378 -1.466; H 1.022 -2.508 -1.211; H -1.691 -2.190 -3.247; H -2.599 -1.251 -2.085; H -2.752 -3.661 -1.545; H -1.000 -3.793 -1.451; H -1.869 -2.828 -0.257; H -1.175 0.988 -2.558; H 1.345 1.754 -2.022; H 2.703 -0.405 -1.186; C 0.729 -0.617 1.607; O 1.180 -1.061 2.562; C -1.698 0.075 0.771; O -2.763 0.056 1.195"}}, {"species": "Et", "name": "ethyl radical", "formula": "C2H5", "smiles": "[CH2]C", "spin": "doublet", "⟨S²⟩_in_ωB97M-V": 0.753}], "run_times": ["search over shapes, conformers and spins, with the learned potential OrbMol-v2, 3 runs (7 to 28 atoms): 14 to 501 s each on 4 vCPUs (AMD EPYC, Intel Xeon).", "PBE0-D3(BJ) relaxations and vibrations, in our DFT code (28 atoms): 979 s on 16 vCPUs (AMD EPYC).", "single points in four functionals, with PBE0's charges and bond orders, in our DFT code (28 atoms): 206 s on 16 vCPUs (AMD EPYC).", "PBE0-D3(BJ) relaxations and vibrations, in our DFT code (21 atoms): 2,625 s on 8 vCPUs (Intel Xeon).", "single points in four functionals, with PBE0's charges and bond orders, in our DFT code (21 atoms): 284 s on 8 vCPUs (AMD EPYC).", "PBE0-D3(BJ) relaxations and vibrations, in our DFT code (7 atoms): 20 s on 4 vCPUs (AMD EPYC).", "single points in four functionals, with PBE0's charges and bond orders, in our DFT code (7 atoms): 19 s on 4 vCPUs (AMD EPYC).", "PBE0 single points without and with spin–orbit coupling, in our DFT code, 2 runs (21 to 28 atoms): 41 to 225 s each on 8 vCPUs (AMD EPYC, Intel Xeon).", "CCSD(T) in a triple-zeta basis, and MP2 in a quadruple-zeta one, in our DFT code, 2 runs (21 to 28 atoms): 83 to 159 s each on one H200.", "PBE0 single points without and with spin–orbit coupling, in our DFT code (7 atoms): 6 s on 4 vCPUs (AMD EPYC).", "CCSD(T) in a triple-zeta basis, and MP2 in a quadruple-zeta one, in our DFT code (7 atoms): 9 s on 4 vCPUs (AMD EPYC).", "PBE0-D3(BJ) single points of the two unrelaxed fragments, in our DFT code (21 atoms): 17 s on 8 vCPUs (AMD EPYC)."]}